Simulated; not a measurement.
{"formula": "W2SeS3", "space_group": "Pm", "property": "refractive index and optical absorption", "method": {"name": "r²SCAN+rVV10 by independent particles, moved to HSE06's gap, without excitons, local fields, phonons or spin–orbit coupling", "program": "dft", "known_error": "In our tests on 54 crystals with direct gaps over 1.2 eV, it missed the refractive index measured below the gap by 3% on average, while Abbe numbers were about a quarter too high, and absorption near the edge was often only half the measured."}, "notes": ["Local fields would lower the index and the absorption most for light polarised perpendicular to its layers. In our tests on four layered semiconductors, that index less the one within the layers was 0.2 to 0.6 too high, so a large birefringence may be half the real one, and a small one many times too small or of the wrong sign. If p, d or f levels of W form a band edge, spin–orbit coupling mixes them, which can brighten a weak or forbidden transition, though not one that parity forbids, and can shrink the spread between polarisations.", "The onsets share the error of HSE06's gap. In our tests on 150 semiconductors to which it gave 1 to 4 eV, HSE06 missed the measured gap by 0.3 eV on average, and was up to about 1 eV too narrow in ionic ones.", "Coordinates of k are in the reciprocal axes of the conventional cell.", "The remaining notes are on the crystal's structure and ground state.", "The gap in r²SCAN+rVV10 is typically 20 to 30% too narrow, by our tests.", "With spin–orbit coupling a gap in r²SCAN+rVV10 is usually too narrow, so it needn't be nearer the real one than the gap without."], "caution": "Some of these results are doubtful; see the notes after them.", "structure": {"cell": {"a": 5.544, "b": 3.204, "c": 7.343, "beta": 120.31}, "sites": [["W", "1a", 0, 0, 0], ["W", "1b", 0.4943, 0.5, 0.9994], ["Se", "1a", 0.8442, 0, 0.2696], ["S", "1a", 0.5032, 0, 0.758], ["S", "1b", -0.0016, 0.5, 0.7539], ["S", "1b", 0.3274, 0.5, 0.2443]], "relaxed_in": "r²SCAN+rVV10", "starting_structure": "a calculated one from the Open Quantum Materials Database"}, "values": {"refractive_index_at_long_wavelengths": 3.33, "electronic_permittivity": 11.1, "refractive_index_at_589_nm": 3.94, "refractive_index_at_589_nm_by_polarisation": {"perpendicular to the ab plane": 3.04, "along b": 4.31, "along a": 4.33}, "birefringence_at_long_wavelengths": 0.686, "birefringence_at_589_nm": 1.286, "abbe_number": null, "onset_of_direct_absorption_at_1_per_μm_eV": 2.22, "onset_above_band_gap_eV": 0.68, "onset_of_direct_absorption_at_10_per_μm_eV": 2.31, "direct_absorption_at_589_nm_per_μm": 0, "efficiency_of_an_ideal_solar_cell_0.5_μm_thick_by_direct_absorption_percent": 11.9}, "ground_state": {"method": "r²SCAN+rVV10", "program": "dft", "energy_above_hull_meV_per_atom": 3, "magnetic_order": "none"}, "notes_on_the_results": {"notes": ["Every transition is moved up by 0.39 eV, which makes the least direct gap 2.14 eV, as in HSE06. The band gap in HSE06 is 1.53 eV, and without phonons nothing is absorbed between the two.", "The transition across r²SCAN+rVV10's least direct gap, at a point near k = (0, 0.34, 0), is weak: its Kane energy 2|p|²/m is 0.54 eV, as a mean over polarisations. The first transition at that point whose mean Kane energy is 1 eV or more lies 0.18 eV higher.", "Some polarisation reaches 1 per μm at 2.19 eV, and at 2.99 eV all of them do, a spread of 0.81 eV. The first polarisation lies at 4° from a and the last perpendicular to the ab plane, 86° apart.", "Up to 9 eV, the mean ε₂, smoothed, has peaks of 16 at 3.2 eV and 13 at 6.2 eV.", "The mean index rises by 0.2938 from 656 to 486 nm, for an Abbe number of 10.0, which doesn't count, since the crystal absorbs at or near those wavelengths.", "Sunlight (AM1.5G) offers 27.8 mA/cm² above the band gap of 1.53 eV, of which a film 500 nm thick on a mirror, with no reflection at its front, absorbs 10.7 by direct transitions. With only the radiative loss of a perfect absorber with that gap, a film's efficiency would be 11.9%. With so indirect a gap a real film also absorbs with a phonon's help, as silicon does, and could be far more efficient.", "Spin–orbit coupling, which is left out, narrows the least direct gap by 0.36 eV, and may move the onsets by as much. The absorption at 589 nm could then be much stronger. A solar cell's efficiency could be far from this one.", "The remaining notes are on the crystal's structure and ground state.", "The crystal's relaxation moved far from the starting structure."]}, "run_times": {"this_property": ["HSE06 single point with band energies (6 atoms, 144 k-points, bands at 4 k-points): 33 s on 16 vCPUs (AMD EPYC).", "r²SCAN+rVV10 single point with independent-particle optics, 2 runs (6 atoms, 144 k-points): 20 s (1 k-point for the optics, 21 empty bands) and 4.2 min (33 empty bands) on 4 vCPUs (AMD EPYC).", "Together these used 27 vCPU-minutes."]}}